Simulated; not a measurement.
{"formula": "Hf2Pt3", "space_group": "Cmcm", "property": "relaxed structure and formation energy", "method": {"name": "r²SCAN", "program": "our DFT code", "known_error": "On alloys and other crystals with few anions or none in our tests, it missed measured formation enthalpies by 0.05 eV per atom and volumes by 1.5% on average. Its competing phases and elements may have used any of our builds. Put on one zero, their energies agreed within 0.13 meV per atom in nine of ten, but about one magnetic run in fifty ended in another state."}, "notes": ["A learned potential took the relaxation's first steps, and DFT finished it. No distortion of lower symmetry was looked for, except any that an order of spins or orbitals brings, so the crystal may be unstable against one.", "The values with spin–orbit coupling rest on a further run, with no atom moved. All the others leave it out. In our tests on six compounds, our DFT code and VASP differed by 0.01 eV per atom on average in the coupling's effect on the formation energy.", "The hull is built from a list of measured and predicted phases of these elements, in the same method. Most of those were relaxed by a learned potential and then loosely by DFT, which in a few left the potential's cell as it was.", "In our tests the cohesive energies of 22 transition metals missed by 0.4 eV per atom on average, and a compound carries its elements' errors in proportion.", "The states at the Fermi level are averaged over about 0.1 eV.", "A label such as Pt1 counts that element's sites, in the structure's order.", "The formation energy is relative to hcp Hf and fcc Pt."], "caution": "Some of these results are doubtful; see the notes after them.", "values": {"formation_energy_eV_per_atom": -1.183, "energy_above_hull_meV_per_atom": 14, "cohesive_energy_eV_per_atom": 7.14, "band_gap_eV": 0.0, "states_at_fermi_level_per_eV_per_atom": 0.43, "unenhanced_sommerfeld_coefficient_mJ_per_K2_per_mol_of_atoms": 1.01, "density_g_per_cm3": 17.78, "volume_Å3_per_atom": 17.6, "magnetic_order": "none", "formation_energy_with_spin_orbit_eV_per_atom": -1.16, "band_gap_with_spin_orbit_eV": 0.0, "states_at_fermi_level_with_spin_orbit_per_eV_per_atom": 0.44, "dimensions_of_bonding": 3, "is_polar": false, "nearest_neighbours_Å": {"Hf–Pt": 2.73}, "neighbours": {"Hf": "9 Pt at 2.73 to 3.05 Å and 5 Hf (1 at 3.24, 2 at 3.39 and 2 at 3.54 Å)", "Pt1": "8 Hf (2 at 2.85, 4 at 2.94 and 2 at 3.05 Å) and 4 Pt (2 at 2.86 and 2 at 3.23 Å) [distorted anticuboctahedron]", "Pt2": "5 Hf at 2.73 to 2.86 Å and 5 Pt (1 at 2.86, 2 at 2.94 and 2 at 2.95 Å)"}, "lowest_mixture_of_other_formulas": [{"formula": "Hf7Pt10", "space_group": "Cmce", "share_of_atoms": 0.927, "formation_energy_eV_per_atom": -1.201, "structure_is_by_analogy": true}, {"formula": "HfPt3", "space_group": "P6_3/mmc", "share_of_atoms": 0.073, "formation_energy_eV_per_atom": -1.15, "structure_is_from": "the Materials Project"}], "energy_above_that_mixture_meV_per_atom": 14}, "structure": {"cell": {"a": 14.671, "b": 4.915, "c": 4.881}, "sites": [["Hf", "8g", 0.1106, 0.2391, 0.25], ["Pt", "4c", 0, 0.7147, 0.25], ["Pt", "8g", 0.1946, 0.7351, 0.25]], "relaxed_in": "r²SCAN", "before_relaxation": {"source": "a calculated one from the Open Quantum Materials Database", "space_group": "Cmcm", "cell": {"a": 14.735, "b": 4.914, "c": 4.88}, "sites": [["Hf", "8g", 0.1104, 0.2367, 0.25], ["Pt", "4c", 0, 0.718, 0.25], ["Pt", "8g", 0.1947, 0.7314, 0.25]]}}, "notes_on_the_results": {"notes": ["Another structure of this formula, one from the Materials Project in space group I4/mmm, lies 1 meV per atom above the crystal, which counts as a tie, and has nearly the same volume.", "The relaxed crystal is itself among the listed phases, one from OQMD.", "No lower state came from starting with parallel or opposed spins."]}, "run_times": {"relaxation_and_ground_state": ["The learned potential PET-MAD, first guess at the structure, which DFT may not use (10 atoms): 10 s on 4 vCPUs (Intel Xeon).", "Our DFT code, r²SCAN single point, 8 runs (10 atoms): from 7 s (200 k-points, light settings) to 40 s (200 k-points, spin-polarised, light settings) on 4 vCPUs, summing to 3.0 min.", "Our DFT code, r²SCAN single point, 4 runs (20 atoms, spin-polarised, light settings): from 25 s (96 k-points) to 34 s (100 k-points) on 16 vCPUs (Intel Xeon), summing to 2.1 min.", "Our DFT code, r²SCAN relaxation (10 atoms, 216 k-points, 6 steps): 22 s on 16 vCPUs (Intel Xeon).", "Our DFT code, r²SCAN single point with band energies (10 atoms, 240 k-points, bands at 238 k-points): 44 s on 16 vCPUs (Intel Xeon).", "Our DFT code, r²SCAN single point with density of states (10 atoms, 100 k-points, 800-point k-mesh for the density of states): 9 s on 16 vCPUs (AMD EPYC).", "Our DFT code, r²SCAN+SOC single point with density of states (10 atoms, 100 k-points, 800-point k-mesh for the density of states): 33 s on 16 vCPUs (Intel Xeon).", "Together these used 75 vCPU-minutes."]}}